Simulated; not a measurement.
{"formula": "Pb2MgWO6", "space_group": "Fm-3m", "property": "orbital make-up of the electronic states", "method": {"name": "r²SCAN, with Löwdin's projections of the states", "program": "our DFT code", "known_error": "In our tests on 61 crystals, our DFT code and VASP agreed within 0.05 eV on a centre and 1 point on a share nine times in ten, but another choice of orbitals often changes a share by 10 to 60% of itself, and typically moves a centre by 0.1 eV, or by 0.3 for an early metal's d and 0.7 for a metal's p."}, "notes": ["Our DFT code projects the states on free atoms' orbitals, made orthogonal by Löwdin's method, and our own script averages over energy, so counts and shares are approximate.", "A shell's centre is the mean energy of the middle 80% of its filled states, over all its element's atoms, and its marks are the means around their 10% and 90% points. Its count includes its share of the bonds, so a formally empty shell has one too.", "What a shell has below the lowest energy that is counted, as in the 2s bands of N, O and F, is left out, so its count can be short.", "Energies are from the valence-band top, and states are counted down to −12 eV, or −17 for Pb 6s. A shell may have gaps between its marks, so its centre is a mean and needn't be a level. Weight in a distant band can pull a mark far out, and the centre too.", "The shares of the highest filled and the lowest empty state are means over any states that are degenerate with them. Those within 0.3 eV can differ, since a flatter band nearby can outweigh that state.", "The rest of the states lies in shells that aren't named, such as most elements' outer s, or in no orbital, as between the atoms. Most metals' empty p shells aren't projected on, so their neighbours' counts and shares take in part of that weight.", "These states are calculated without spin–orbit coupling, which would split Pb 6p and W 5d.", "The remaining notes are on the crystal's structure and ground state.", "A real form can lie above another if it is made at high pressure or temperature. DFT can also misrank two forms, as r²SCAN puts rutile above anatase, and hcp Co above bcc.", "The gap in r²SCAN is typically 20 to 30% too narrow, by our tests."], "structure": {"cell": {"a": 7.971}, "sites": [["Pb", "8c", 0.25, 0.25, 0.25], ["Mg", "4a", 0, 0, 0], ["W", "4b", 0.5, 0.5, 0.5], ["O", "24e", 0.2591, 0, 0]], "relaxed_in": "r²SCAN", "starting_structure": "a calculated one from the Materials Project"}, "values": {"filled_shells": {"Pb 6s": {"electrons_per_atom": 1.9, "centre_eV": -5.74, "lower_mark_eV": -7.5, "upper_mark_eV": -1.1}, "Pb 6p": {"electrons_per_atom": 0.8, "centre_eV": -3.29, "lower_mark_eV": -5.4, "upper_mark_eV": -1.2}, "W 5d": {"electrons_per_atom": 3.0, "centre_eV": -4.47, "lower_mark_eV": -6.4, "upper_mark_eV": -2.4}, "O 2p": {"electrons_per_atom": 5.0, "centre_eV": -2.37, "lower_mark_eV": -5.1, "upper_mark_eV": -0.6}}, "shares_within_0.3_eV_of_the_valence_band_top_percent": {"O 2p": 90, "Pb 6s": 8, "Pb 6p": 1, "the rest": 1}, "shares_within_0.3_eV_of_the_conduction_band_bottom_percent": {"W 5d": 64, "Pb 6p": 21, "O 2p": 13, "the rest": 2}, "shares_of_the_highest_filled_state_percent": {"O 2p": 75, "Pb 6s": 24, "the rest": 1}, "shares_of_the_lowest_empty_state_percent": {"W 5d": 69, "Pb 6p": 22, "O 2p": 8, "the rest": 1}}, "ground_state": {"method": "r²SCAN", "program": "our DFT code", "energy_above_hull_meV_per_atom": 16, "magnetic_order": "none"}, "notes_on_the_results": {"notes": ["The remaining notes are on the crystal's structure and ground state.", "The crystal lies 16 meV per atom above another structure of this formula, a measured one (COD 1001662) in space group Pnma."]}, "run_times": {"this_property": ["Our DFT code, r²SCAN single point with density of states (10 atoms, 6×6×6 k-mesh, 12×12×12 k-mesh for the density of states): 7 s on 16 vCPUs (AMD EPYC)."]}}